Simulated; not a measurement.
{"formula": "SrCuScTe2S", "space_group": "Cmcm", "property": "Seebeck coefficient against doping and temperature", "of": {"carriers": "holes"}, "method": {"name": "Boltzmann equation at a constant relaxation time, on r²SCAN's bands with spin–orbit coupling", "program": "The DFT code and BoltzTraP2 26.3.1", "known_error": "In our tests on 18 doped crystals with gaps under 1 eV in r²SCAN, it missed 76 measured coefficients by 24 μV/K in the median, and nine in ten by under 100. Our checks add no k-points between the lines that a note describes, so a value can occasionally be off by several times what they show, above all where many bands cross near an edge, as in a supercell."}, "notes": ["Each mass is that of one parabolic band with as many holes and the same conductivity or Seebeck coefficient. Those are of the holes alone, and count the undoped crystal's own among them.", "The values without an axis are for grains of all orientations side by side.", "While one sign of carrier conducts, the coefficient depends on how the relaxation time changes with energy, and not on its length. The second set of values has scattering in proportion to the density of states, which in doped crystals missed measurements by more, nearly always falling short, and sometimes had the wrong sign.", "Doping only moves the Fermi level in the static crystal's bands, which is crude at 10²¹ per cm³. Phonon drag and polarons are left out, and whether the crystal can be so doped or so heated isn't calculated.", "The remaining notes are on the crystal's structure and ground state.", "r²SCAN puts Cu's and Ag's filled d levels too high, so such a compound's gap is typically 0.6 to 1.1 eV too narrow, and can close."], "caution": "Some of these results are doubtful; see the notes after them.", "structure": {"cell": {"a": 4.111, "b": 14.204, "c": 10.253}, "sites": [["Sr", "4c", 0, 0.2769, 0.25], ["Cu", "4c", 0, 0.5184, 0.25], ["Sc", "4a", 0, 0, 0], ["Te", "8f", 0, 0.3602, 0.5586], ["S", "4c", 0, 0.9373, 0.25]], "relaxed_in": "r²SCAN", "starting_structure": "a calculated one from the Open Quantum Materials Database"}, "values": {"net_doping_per_cm3": [1e+18, 1e+19, 1e+20, 1e+21], "seebeck_coefficient_microvolt_per_K": {"300 K": [401, 214, 86, 28], "600 K": [410, 324, 161, 59], "900 K": [72, 310, 217, 90]}, "seebeck_coefficient_with_scattering_by_density_of_states_microvolt_per_K": {"300 K": [336, 150, 26, -4], "600 K": [337, 239, 79, 3], "900 K": [30, 221, 126, 14]}, "seebeck_coefficient_by_axis_microvolt_per_K": {"a": {"300 K": [399, 212, 81, 26], "600 K": [413, 319, 156, 57], "900 K": [65, 305, 213, 87]}, "b": {"300 K": [412, 225, 99, 29], "600 K": [438, 342, 175, 58], "900 K": [162, 345, 228, 86]}, "c": {"300 K": [389, 203, 74, 37], "600 K": [305, 304, 143, 81], "900 K": [-103, 225, 209, 133]}}, "conductivity_over_relaxation_time_1e18_per_ohm_m_s": {"300 K": [0.067, 0.64, 5.0, 32], "600 K": [0.065, 0.53, 4.6, 31], "900 K": [0.3, 0.54, 4.1, 29]}, "conductivity_over_relaxation_time_by_axis_1e18_per_ohm_m_s": {"a": {"300 K": [0.13, 1.2, 9.3, 56], "600 K": [0.12, 0.99, 8.4, 54], "900 K": [0.55, 0.98, 7.5, 50]}, "b": {"300 K": [0.051, 0.5, 4.5, 34], "600 K": [0.055, 0.46, 4.3, 32], "900 K": [0.25, 0.49, 4.0, 30]}, "c": {"300 K": [0.02, 0.18, 1.3, 6.0], "600 K": [0.019, 0.14, 1.1, 6.3], "900 K": [0.11, 0.14, 0.95, 6.6]}}, "undoped_seebeck_coefficient_microvolt_per_K": {"300 K": 100, "600 K": 30, "900 K": 14}, "undoped_seebeck_coefficient_with_scattering_by_density_of_states_microvolt_per_K": {"300 K": 162, "600 K": 19, "900 K": -15}, "undoped_seebeck_coefficient_by_axis_microvolt_per_K": {"a": {"300 K": 181, "600 K": 53, "900 K": 7}, "b": {"300 K": 81, "600 K": 83, "900 K": 109}, "c": {"300 K": -218, "600 K": -185, "900 K": -153}}, "undoped_conductivity_over_relaxation_time_1e18_per_ohm_m_s": {"300 K": 0.00014, "600 K": 0.036, "900 K": 0.3}, "undoped_conductivity_over_relaxation_time_by_axis_1e18_per_ohm_m_s": {"a": {"300 K": 0.00026, "600 K": 0.065, "900 K": 0.55}, "b": {"300 K": 0.00011, "600 K": 0.029, "900 K": 0.24}, "c": {"300 K": 6e-05, "600 K": 0.014, "900 K": 0.11}}, "undoped_carriers_of_each_sign_per_cm3": {"300 K": 1200000000000000.0, "600 K": 3.5e+17, "900 K": 3.4e+18}, "fermi_level_below_the_valence_band_top_eV": {"300 K": [-0.05, 0.01, 0.13, 0.39], "600 K": [-0.17, -0.05, 0.1, 0.38], "900 K": [-0.22, -0.14, 0.05, 0.35]}, "conductivity_mass_in_electron_masses": {"300 K": [0.42, 0.44, 0.56, 0.88], "600 K": [0.52, 0.53, 0.61, 0.92], "900 K": [0.63, 0.63, 0.68, 0.98]}, "seebeck_mass_in_electron_masses": {"300 K": [0.49, 0.5, 0.65, 0.92], "600 K": [0.61, 0.62, 0.73, 1.0], "900 K": [0.74, 0.74, 0.81, 1.1]}, "highest_power_factor_over_relaxation_time_1e10_W_per_m_K2_s": {"300 K": 4.3, "600 K": 13, "900 K": 25}, "doping_at_that_power_factor_per_cm3": {"300 K": 3e+20, "600 K": 3e+20, "900 K": 4e+20}, "seebeck_coefficient_at_that_power_factor_microvolt_per_K": {"300 K": 61, "600 K": 110, "900 K": 127}, "with_a_coefficient_of_at_least_100_microvolt_per_K": {"highest_power_factor_over_relaxation_time_1e10_W_per_m_K2_s": {"300 K": 3.6}, "doping_at_that_power_factor_per_cm3": {"300 K": 7e+19}, "seebeck_coefficient_at_that_power_factor_microvolt_per_K": {"300 K": 101}}, "gap_of_these_bands_eV": 0.46}, "ground_state": {"method": "r²SCAN", "program": "dft", "energy_above_hull_meV_per_atom": 45, "magnetic_order": "none"}, "notes_on_the_results": {"notes": ["The undoped crystal's own electrons and holes change the coefficient by 10 μV/K or more up to 10¹⁸ per cm³ at 600 K and up to 10¹⁹ at 900 K, and the second set's often at heavier doping and lower temperature too. Those values hang on the gap, and on giving electrons and holes the same relaxation time. r²SCAN usually makes a gap too narrow. HSE06 gives these bands a gap of 0.90 eV.", "The bands have a gap of 0.46 eV, against a gap of 0.56 eV without spin–orbit coupling.", "Within 0.3 eV of their top, the valence bands have maxima at Γ (one valley) and at Γ (one valley, 0.15 eV lower).", "The sums count the calculated bands' states within 1.2 eV of the band edges, with BoltzTraP2's limit on the Fermi function's argument (fd._FD_XMAX) set to 60. For the second set, our script finds the mean squared velocity at each energy in bins of 0.005 meV, on up to eight randomly shifted k-meshes.", "BoltzTraP2 interpolated the bands from 400 k-points that symmetry leaves distinct, and misses further points near the edges by about 1 meV. The crystal's lattice planes lie up to 10.3 Å apart, so each k-point near a band edge was put on a line of 12 across the zone, at right angles to those planes. As a check, the sums were repeated with lines of half as many, and with a Fourier series that is smoother from one line to the next, each time with other random shifts. That changes the given tables of Seebeck coefficients and conductivities by 3% or less, with a coefficient's size taken as at least 86 μV/K and at most 500.", "The undoped values hang on the gap, and the coefficient above all on the assumption that electrons and holes have the same relaxation time. At 900 K the two sets disagree even in its sign, so the bands alone don't settle it. At 300 K they hold only for a perfect crystal, since a real one's defects can outnumber so few carriers.", "The highest power factor is sought among the dopings of 10¹⁷ to 10²¹ per cm³ that give the coefficient the carriers' own sign, and leave the Fermi level within 0.5 eV of the gap. At 300 K its coefficient is under 100 μV/K in size, so the carriers' own conduction of heat would leave a poor thermoelectric."]}, "run_times": {"this_property": ["r²SCAN+SOC single point with band energies, 4 runs (12 atoms, 81 k-points): from 28 s (bands at 4 k-points) to 47 s (bands at 83 k-points) on 16 vCPUs, summing to 2.4 min.", "r²SCAN+SOC single point with band energies (12 atoms, 81 k-points, bands at 235 k-points): 4.5 min on 16 vCPUs (Intel Xeon).", "BoltzTraP2, band interpolation and Boltzmann transport, 3 runs (12 atoms, 9 bands): from 15 s to 28 s (both of those: 400 irreducible k-points) on 4 vCPUs (AMD EPYC), summing to 70 s.", "BoltzTraP2, band interpolation and search for valleys (12 atoms, 9 bands, 171 irreducible k-points): 5 s on 4 vCPUs (AMD EPYC).", "Together these used 1.9 vCPU-hours."]}}